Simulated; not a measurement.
{"formula": "BiSCl", "space_group": "Pnma", "property": "relaxed structure and ground state", "method": {"name": "r²SCANh", "program": "dft", "in_general": "The crystal is relaxed with density functional theory in a plane-wave PAW code, using r²SCANh, a hybrid of r²SCAN with a tenth of exact exchange, with spin. DFT starts from a learned potential's guess (PET-MAD or PET-OMat) where that lies near the starting structure, and from the starting structure too where the guess goes far. A few collinear magnetic orders are tried wherever a moment survives, and the relaxation keeps the starting symmetry unless such an order lowers it. All this is at 0 K, for perfectly ordered crystals, without zero-point energy, spin–orbit coupling, a Hubbard U or long-range dispersion forces. Here r²SCAN relaxes each crystal first and searches its magnetic orders. r²SCANh then relaxes it again on a coarser k-mesh, and its energy is corrected to the usual mesh by the change that r²SCAN shows between the two. That leaves an error of about 2 meV per atom in an insulator, and up to 20 in a metal. Where both functionals give a crystal no moments and a gap of over 0.15 eV, and r²SCAN shows that the coarser mesh displaces its structure, that is corrected in the same way.", "caveats": ["Spin–orbit coupling, which is left out, may narrow this gap. In our tests on 266 insulators with bismuth, pooled over methods from PBE and r²SCAN to hybrids and G₀W₀, it took 0.45 eV off the gap in the median, and up to 1.7."]}, "values": {"volume_Å3_per_atom": 27.16, "density_g_per_cm3": 5.63, "formation_energy_eV_per_atom": -0.77, "band_gap_eV": 2.8, "least_direct_gap_eV": 2.92, "magnetic_order": "none"}, "structure": {"cell": {"a": 7.798, "b": 3.993, "c": 10.468}, "sites": [["Bi", "4c", 0.1284, 0.25, 0.131], ["S", "4c", 0.3185, 0.25, 0.4599], ["Cl", "4c", 0.029, 0.25, 0.7059]], "relaxed_in": "r²SCANh", "starting_structure": "a measured one from the Crystallography Open Database", "before_relaxation": {"space_group": "Pnma", "cell": {"a": 7.751, "b": 3.995, "c": 9.992}, "sites": [["Bi", "4c", 0.1397, 0.25, 0.1323], ["S", "4c", 0.3214, 0.25, 0.4514], ["Cl", "4c", 0.0194, 0.25, 0.6927]]}}, "measured": ["Measured at an unlisted temperature: a = 7.751 Å, b = 3.995 Å and c = 9.992 Å (Voutsas and Rentzeperis, Zeitschrift für Kristallographie 152, 109, 1980; COD 8103601). The relaxed volume is 5.3% larger. In the measured cell, the relaxed fractional coordinates put every atom within 0.16 Å of its measured place."], "notes_on_the_results": {"notes": ["Relaxed BiSCl: space group Pnma, 12 atoms in the primitive cell, 27.16 Å³ per atom, 5.63 g/cm³", "Neighbours: Bi has 3 S (1 at 2.60 and 2 at 2.71 Å) and 4 Cl (2 at 2.90 and 2 at 3.43 Å). S has 3 Bi (1 at 2.60 and 2 at 2.71 Å). Cl has 4 Bi (2 at 2.90 and 2 at 3.43 Å, the nearest two 87° apart). The shortest Bi–Bi distance is 3.94 Å.", "The strongest bonds, judged by their lengths, form chains, and the shortest contact between those is S–Cl at 3.42 Å.", "Formation energy: −0.770 eV per atom, from rhombohedral Bi (space group R-3m), orthorhombic S₈ (space group Fddd) and Cl₂ molecules.", "Magnetism: no moments.", "r²SCAN had relaxed the crystal to 27.25 Å³ per atom.", "Band gap (r²SCANh): 2.80 eV, indirect, from a point near k = (0, 0.19, 0) to Γ. At their nearest, the two edges' k-points lie 0.30 Å⁻¹ apart. The least direct gap is 2.92 eV, at Γ. Spin–orbit coupling, which is left out, may narrow this gap. In our tests on 266 insulators with bismuth, pooled over methods from PBE and r²SCAN to hybrids and G₀W₀, it took 0.45 eV off the gap in the median, and up to 1.7. On this structure r²SCAN's gap is 2.28 eV, and its least direct gap is 2.39 eV. Here k is in the reciprocal axes of the conventional cell."]}, "run_times": {"this_calculation": ["r²SCAN single point, 3 runs (12 atoms): from 5 s (20 k-points) to 10 s (120 k-points) on 4 vCPUs (AMD EPYC), summing to 24 s.", "r²SCAN relaxation (12 atoms, 36 k-points, 9 steps): 16 s on 4 vCPUs (AMD EPYC).", "r²SCAN relaxation (12 atoms, 120 k-points, 2 steps): 18 s on 16 vCPUs (Intel Xeon).", "r²SCANh relaxation (12 atoms, 20 k-points, 6 steps): 30 s on 16 vCPUs (AMD EPYC).", "r²SCAN single point with band energies (12 atoms, 36 k-points, bands at 68 k-points): 7 s on 16 vCPUs (Intel Xeon).", "r²SCAN single point with band energies, 2 runs (12 atoms, 36 k-points): 7 s (bands at 7 k-points) and 9 s (bands at 32 k-points) on 4 vCPUs (AMD EPYC).", "r²SCANh single point with band energies (12 atoms, 32 k-points, bands at 2 k-points): 49 s on 16 vCPUs (AMD EPYC).", "Together these used 31 vCPU-minutes."]}}